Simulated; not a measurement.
{"formula": "NdAgAs2", "space_group": "P4/nmm", "property": "Bader charges", "method": {"name": "r²SCAN, with Bader's analysis of the density", "program": "our DFT code", "known_error": "In our tests on ten compounds of lanthanides with 4f in the core, our DFT code's charge on the lanthanide was 0.03 to 0.08 e higher than VASP's, and no other element's differed by more."}, "notes": ["Sites are numbered by element in the order of the structure's list, and are given only where an element's atoms differ by 0.05 e or more.", "A Bader charge is not an oxidation state: in a salt it's usually smaller, and in an alloy it also counts how the atoms share the space.", "Our own script averages the atoms' charges, and gives any maximum of the density on a bond between two like atoms of a non-metal or metalloid to those atoms.", "Electrons between the atoms, as in an electride, count as an atom's unless the density has a maximum there.", "The remaining notes are on the crystal's structure and ground state.", "A real form can lie above another if it is made at high pressure or temperature. DFT can also misrank two forms, as r²SCAN puts rutile above anatase, and hcp Co above bcc.", "Nd is calculated as trivalent, with its 4f electrons held in the core, so their moment and levels are left out. Its PAW file is pslibrary's, regenerated with an added f projector that was set by agreement with VASP."], "caution": "The crystal's structure or ground state is in some doubt; see the notes after the results.", "structure": {"origin_choice": 2, "cell": {"a": 4.033, "c": 10.68}, "sites": [["Nd", "2c", 0.25, 0.25, 0.2727], ["Ag", "2a", 0.75, 0.25, 0], ["As", "2b", 0.75, 0.25, 0.5], ["As", "2c", 0.25, 0.25, 0.8239]], "relaxed_in": "r²SCAN", "starting_structure": "a measured one from the Crystallography Open Database"}, "values": {"mean_charges_e": {"Nd": 1.64, "Ag": 0.02, "As": -0.83}, "charges_of_unlike_sites_e": {"As1": -0.62, "As2": -1.05}, "mean_basin_volumes_Å3": {"Nd": 19.5, "Ag": 18.0, "As": 24.7}}, "ground_state": {"method": "r²SCAN", "program": "our DFT code", "energy_above_hull_meV_per_atom": 12, "magnetic_order_without_4f_moments": "none"}, "notes_on_the_results": {"notes": ["The remaining notes are on the crystal's structure and ground state.", "The crystal's relaxation began in space group Pmmn with 8 atoms in the primitive cell, and ended within 0.03 Å of the higher symmetry of space group P4/nmm.", "The crystal lies 12 meV per atom above another structure of this formula, one from the Materials Project in space group Pnma."]}, "run_times": {"this_property": ["Our DFT code, r²SCAN single point with Bader charges (8 atoms, 486 k-points): 24 s on 4 vCPUs (AMD EPYC)."]}}